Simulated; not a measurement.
{"property": "hyperfine couplings of a paramagnetic defect, as ESR and ENDOR would see them", "host": "monoclinic ZrO₂", "formula": "ZrO2", "defect": "Pd on a site of Zr", "symbol": "Pd_Zr", "charge": 1, "spin_S": "1/2", "method": "Every coupling is calculated by DFT, and not measured, in the plane-wave PAW program VASP 6.6.1 (a patched build), with the tensors as in Szász, Hornos, Marsman and Gali (Phys. Rev. B 88, 075202). Each is under its method's name: the screened hybrid HSE06; DD-PBE0, an unscreened hybrid with a share of 1/ε∞ = 0.206 of exact exchange (with ε∞ from r²SCAN in our DFT code); the meta-GGA r²SCAN; or the GGA PBEsol. With less exact exchange a trapped carrier tends to spread further. The cell has 144 sites, on r²SCAN's lattice from our DFT code, with the Γ point alone, a cutoff of 400 eV and the PAW files O, Pd_sv_GW and Zr_sv_GW. The starting structure and the spin came from an earlier search over sites, shapes and spins, in r²SCAN and HSE06 in our DFT code. HSE06 relaxed it at that spin, aiming at forces under 0.05 eV/Å. Each method was then made self-consistent at that one structure and spin, from HSE06's orbitals. The contact term includes VASP's perturbative term for the core's polarisation at O and Pd, which VASP finds with a GGA's potential in every method. It leaves out the frozen core's polarisation at Zr. No quadrupole coupling is given for Pd, as the field gradient there depends too much on the PAW file or on spin–orbit coupling. The calculation is scalar-relativistic, with no spin–orbit coupling, and so has no g shift and no orbital term. It has no vibrations either. Nuclear spins, moments and abundances are from EasySpin's table, after Stone (IAEA INDC(NDS)-0658 and 0650).", "lab_check": "For transition-metal guests' own nuclei, the method missed its check against 28 measured couplings: HSE06's median error in a coupling's size was 39%, with 8 within 30%. DD-PBE0's was 39%, r²SCAN's 51% and PBEsol's 48%. Even the 16 d³ and d⁵ ions of V to Fe, which have little orbital moment, were all too small in size in HSE06, by 30 to 57%. The 5 d⁷ and d⁸ ions of Co, Ni and Cu, whose orbital term is left out, were all too large, by 15 to 216%. For nuclei other than transition-metal guests' own, the method passed its check against 73 measured couplings of 45 centres: HSE06's median error in a coupling's size was 7%, with 65 within 30%. DD-PBE0's was 7%, r²SCAN's 10% and PBEsol's 19%. HSE06's median error in 16 measured quadrupole couplings' sizes was 8%, and 58 of 71 centres had the point group of their source's model. Signs weren't checked, and many of the measured values were read from abstracts or from others' tables. Another 8 measured centres have no finished calculation.", "known_error": "In tests in HSE06 on a few centres, the largest coupling of the atom with the most spin changed by up to 7% in a cell twice as large (5 centres, in SiC, AlN, Si₃N₄ and HfO₂), by up to 3% with a higher cutoff and finer grids (9 centres), and by under 1% when relaxed further (10). In the first two of those tests, weaker couplings changed by up to 11% and 6%. All of those were at the Γ point. For five more centres in smaller cells of InGaZnO₄, In₂O₃ and ZnO, three of them at a mean-value point, the higher cutoff and finer grids changed none by over 4%. In narrower gaps the spin reaches further, and the errors are larger: for Se⁺ in Si, in PBEsol, 512 sites on a mesh changed the nearest Si's coupling by about 20%, and a weaker one by over a factor of two. Each PAW file was tested on a few small radicals or free ions, against all-electron X2C in PySCF in the same functional, with the coupling's operator by our own code. Each isotope below has VASP's error in a for the worst test with s-like spin, and for the worst with pure p or d spin, whose a comes from polarisation alone, where there was such a test. Those errors are percentages of the all-electron HSE06 value, and a positive one lies on the side away from zero. With p or d spin, much of r²SCAN's and PBEsol's difference from HSE06 in a is this error in the core's treatment, so b and the atoms' spins compare the functionals more fairly. The field gradients weren't tested in that way. Quadrupole couplings of B, Zn, Ga, Ge and In may be somewhat off. Searching 47 defects again, with three times the random moves, found a state that was over 0.1 eV lower at 5 of their 154 stable charges (3%), all in oxides.", "definitions": "Couplings are for H = S·A·I, with the state's whole spin S, and include the sign of the isotope's magnetic moment. The isotropic part a is the contact term. The axial part b is half of the dipolar principal value of largest size, so an axial tensor has a + 2b along its axis and a − b across it. At g = 2, 28.0 MHz splits a line by 1 mT. Vzz is the electric field gradient's principal value of largest size, and η is |Vxx − Vyy|/|Vzz|. In the methods other than HSE06, b and Vzz are from the principal values whose axes lie nearest to HSE06's. An atom's spin is the net spin, in electrons, of all the space that is nearer to it than to any other atom, so a vacancy's is shared among its neighbours. The parts by angular momentum are those within its PAW sphere, which misses much of a diffuse orbital and can take in some of a neighbour's. Places are in Å from the defect's middle. They and the axes are in the Cartesian frame of the primitive cell below. A small v is a vacancy.", "notes": ["The search met a lower state, at this charge or another, in which the host had rearranged further or another defect had formed. That state wasn't taken as a start.", "Spin lies in the d shell of Pd. Except in high-spin d⁵ and octahedral d³, the missing orbital term can change its couplings by up to a factor of three, or even their sign.", "A small a of Zr is rough, and wasn't used in finding the point group. The couplings were calculated with VASP's fine grid doubled. "], "structure_in_HSE06": {"in_words": "One Pd lies 0.35 Å from a 7-fold site of Zr, with 6 O at 1.94 to 2.11 Å.", "atoms_as_element_x_y_z_spin": ["Pd 0.00 0.00 0.00 0.05", "O -0.73 -0.84 -1.60 0.00", "O -1.69 0.98 -0.05 0.01", "O 1.06 1.36 -0.96 -0.01", "O -1.02 -1.42 0.96 0.88", "O 1.56 -1.21 -0.61 0.00", "O 0.74 1.15 1.61 0.00", "O 1.32 -1.43 2.16 0.00"]}, "spin_on_all_atoms_by_element": {"HSE06": {"O": 0.97, "Pd": 0.05, "Zr": -0.02}, "DD-PBE0": {"O": 0.96, "Pd": 0.06, "Zr": -0.02}, "r²SCAN": {"O": 0.92, "Pd": 0.1, "Zr": -0.03}, "PBEsol": {"O": 0.86, "Pd": 0.16, "Zr": -0.02}}, "isotopes": {"¹⁰⁵Pd": {"I": "5/2", "γ/2π_MHz/T": -1.959, "Q_barn": 0.66, "natural_abundance_percent": 22.33, "tests_on_radicals": {"with pure d spin": {"all_electron_a_in_HSE06_MHz": 134, "VASP's_error_percent": {"HSE06": 2, "r²SCAN": 11, "PBEsol": 0}}}}, "¹⁷O": {"I": "5/2", "γ/2π_MHz/T": -5.774, "Q_barn": -0.0256, "natural_abundance_percent": 0.038, "tests_on_radicals": {"with s-like spin": {"all_electron_a_in_HSE06_MHz": -275, "VASP's_error_percent": {"HSE06": 3, "r²SCAN": 15, "PBEsol": 6}}, "with pure p spin": {"all_electron_a_in_HSE06_MHz": -58.8, "VASP's_error_percent": {"HSE06": 5, "r²SCAN": 69, "PBEsol": 19}}, "VASP's_error_in_b_in_HSE06_percent": 2}}, "⁹¹Zr": {"I": "5/2", "γ/2π_MHz/T": -3.975, "Q_barn": -0.176, "natural_abundance_percent": 11.22, "tests_on_radicals": {"with pure d spin": {"all_electron_a_in_HSE06_MHz": 241, "VASP's_error_percent": {"HSE06": 16, "r²SCAN": 58}}, "with s-like spin": {"all_electron_a_in_HSE06_MHz": -255, "VASP's_error_percent": {"HSE06": -12, "r²SCAN": -9, "PBEsol": -10}}, "VASP's_error_in_b_in_HSE06_percent": 0}}}, "about_the_shells": "No symmetry was imposed on the runs. The approximate point group has those of the crystal's operations that keep the nearby atoms within 0.07 Å (0.2 Å in a flexible network, if its bonds match), and the main spins and their couplings within 15%, in HSE06 or on a mesh if one was run. Spins and tensors are averaged over it, since the supercell and its k-point often have less symmetry than the defect. Where they split like nuclei by more than that, the group found is too low. A shell is the nuclei of one element that lie about as far from the defect's middle and whose principal values match within about 5% of the largest, by symmetry or by chance. Its values are their mean, and its place, neighbours and axis are those of one of them. Only the defect's own atoms, those with the most spin and the most strongly coupled are given, and none that lies nearly as close to the defect's image in the next cell. The values are for one frozen structure, whose spin can be gathered on fewer atoms than ESR finds. A real centre that hops or tunnels between like distortions shows their average, and one on another of the host's sites may differ.", "approximate_point_group": "C1", "shells": [{"nucleus": "¹⁰⁵Pd", "count": 1, "role": "the defect's own", "place_Å": "0.00 0.00 0.00", "from_the_nearest_atom_with_the_most_spin_Å": 2.0, "neighbours": "6 O at 1.94 to 2.11 Å", "spin_on_each_atom": {"HSE06": 0.052, "DD-PBE0": 0.064, "r²SCAN": 0.103, "PBEsol": 0.159}, "spin_in_its_sphere_in_HSE06": {"s": -0.001, "p": -0.003, "d": 0.055}, "isotropic_a_MHz": {"HSE06": 20.6, "DD-PBE0": 20.6, "r²SCAN": 19.7, "PBEsol": 18.6}, "core's_part_of_a_in_HSE06_MHz": 2.45, "axial_b_MHz": {"HSE06": 3.82, "DD-PBE0": 4.53, "r²SCAN": 6.44, "PBEsol": 10.2}, "principal_values_in_HSE06_MHz": [28.3, 17.7, 15.9], "axis_of_b_in_HSE06": "0.75 0.07 0.66"}, {"nucleus": "¹⁷O", "count": 1, "role": "the one with the most spin in HSE06", "place_Å": "-1.02 -1.42 0.96", "neighbours": "1 Pd at 2.00 Å and 2 Zr at 2.36 to 2.39 Å", "spin_on_each_atom": {"HSE06": 0.878, "DD-PBE0": 0.851, "r²SCAN": 0.763, "PBEsol": 0.581}, "spin_in_its_sphere_in_HSE06": {"s": 0.013, "p": 0.706}, "isotropic_a_MHz": {"HSE06": -56.4, "DD-PBE0": -51.4, "r²SCAN": -96.0, "PBEsol": -24.1}, "core's_part_of_a_in_HSE06_MHz": 113, "axial_b_MHz": {"HSE06": -127, "DD-PBE0": -124, "r²SCAN": -113, "PBEsol": -83.6}, "principal_values_in_HSE06_MHz": [-311, 76.7, 65.4], "axis_of_b_in_HSE06": "-0.52 0.67 0.53", "quadrupole_coupling_eQVzz/h_MHz": {"HSE06": -12.6, "DD-PBE0": -12.1, "r²SCAN": -10.2, "PBEsol": -5.77}, "η_in_HSE06": 0.84}, {"nucleus": "¹⁷O", "count": 1, "place_Å": "-1.55 -0.86 3.61", "from_the_nearest_atom_with_the_most_spin_Å": 2.76, "neighbours": "3 Zr at 2.05 to 2.21 Å", "spin_on_each_atom": {"HSE06": 0.044, "DD-PBE0": 0.049, "r²SCAN": 0.063, "PBEsol": 0.076}, "spin_in_its_sphere_in_HSE06": {"s": 0.001, "p": 0.04}, "isotropic_a_MHz": {"HSE06": -8.6, "DD-PBE0": -8.27, "r²SCAN": -11.6, "PBEsol": -5.6}, "core's_part_of_a_in_HSE06_MHz": 6.48, "axial_b_MHz": {"HSE06": -7.78, "DD-PBE0": -8.55, "r²SCAN": -10.6, "PBEsol": -11.9}, "principal_values_in_HSE06_MHz": [-24.2, -0.99, -0.66], "axis_of_b_in_HSE06": "-0.22 -0.13 0.97", "quadrupole_coupling_eQVzz/h_MHz": {"HSE06": 1.19, "DD-PBE0": 1.18, "r²SCAN": 1.15, "PBEsol": 1.1}, "η_in_HSE06": 0.99}, {"nucleus": "¹⁷O", "count": 1, "place_Å": "-1.62 -4.17 -0.05", "from_the_nearest_atom_with_the_most_spin_Å": 2.99, "neighbours": "3 Zr at 2.03 to 2.18 Å", "spin_on_each_atom": {"HSE06": 0.021, "DD-PBE0": 0.024, "r²SCAN": 0.032, "PBEsol": 0.043}, "spin_in_its_sphere_in_HSE06": {"s": 0.001, "p": 0.02}, "isotropic_a_MHz": {"HSE06": -3.45, "DD-PBE0": -3.29, "r²SCAN": -5.19, "PBEsol": -2.25}, "core's_part_of_a_in_HSE06_MHz": 3.22, "axial_b_MHz": {"HSE06": -3.96, "DD-PBE0": -4.35, "r²SCAN": -5.56, "PBEsol": -6.83}, "principal_values_in_HSE06_MHz": [-11.4, 0.64, 0.39], "axis_of_b_in_HSE06": "0.45 0.90 0.00", "quadrupole_coupling_eQVzz/h_MHz": {"HSE06": -1.04, "DD-PBE0": -1.05, "r²SCAN": -1.14, "PBEsol": -1.13}, "η_in_HSE06": 0.66}, {"nucleus": "¹⁷O", "count": 1, "place_Å": "1.06 1.36 -0.96", "from_the_nearest_atom_with_the_most_spin_Å": 3.97, "neighbours": "1 Pd at 1.97 Å and 3 Zr at 2.18 to 2.32 Å", "spin_on_each_atom": {"HSE06": -0.01, "DD-PBE0": -0.007, "r²SCAN": 0.002, "PBEsol": 0.018}, "spin_in_its_sphere_in_HSE06": {"s": -0.001, "p": -0.009}, "isotropic_a_MHz": {"HSE06": 4.37, "DD-PBE0": 3.96, "r²SCAN": 2.85, "PBEsol": 2.11}, "core's_part_of_a_in_HSE06_MHz": -1.4, "axial_b_MHz": {"HSE06": 2.92, "DD-PBE0": 2.93, "r²SCAN": 3.38, "PBEsol": 3.74}, "principal_values_in_HSE06_MHz": [10.2, 2.98, -0.09], "axis_of_b_in_HSE06": "0.61 0.62 -0.49", "quadrupole_coupling_eQVzz/h_MHz": {"HSE06": -7.28, "DD-PBE0": -7.16, "r²SCAN": -6.76, "PBEsol": -6.03}, "η_in_HSE06": 0.12}, {"nucleus": "⁹¹Zr", "count": 1, "place_Å": "-2.94 -2.81 0.69", "from_the_nearest_atom_with_the_most_spin_Å": 2.39, "neighbours": "7 O at 2.03 to 2.39 Å", "spin_on_each_atom": {"HSE06": -0.009, "DD-PBE0": -0.009, "r²SCAN": -0.009, "PBEsol": -0.008}, "spin_in_its_sphere_in_HSE06": {"s": -0.002, "p": -0.001, "d": -0.006}, "isotropic_a_MHz": {"HSE06": 7.16, "DD-PBE0": 6.75, "r²SCAN": 6.85, "PBEsol": 5.52}, "axial_b_MHz": {"HSE06": 0.41, "DD-PBE0": 0.38, "r²SCAN": 0.45, "PBEsol": 0.27}, "principal_values_in_HSE06_MHz": [7.97, 7.03, 6.49], "axis_of_b_in_HSE06": "0.81 0.56 -0.16", "quadrupole_coupling_eQVzz/h_MHz": {"HSE06": -44.6, "DD-PBE0": -44.0, "r²SCAN": -41.6, "PBEsol": -38.3}, "η_in_HSE06": 0.6}, {"nucleus": "⁹¹Zr", "count": 1, "place_Å": "-0.30 -2.36 3.00", "from_the_nearest_atom_with_the_most_spin_Å": 2.36, "neighbours": "7 O at 2.05 to 2.36 Å", "spin_on_each_atom": {"HSE06": -0.01, "DD-PBE0": -0.01, "r²SCAN": -0.01, "PBEsol": -0.009}, "spin_in_its_sphere_in_HSE06": {"s": -0.002, "p": -0.001, "d": -0.007}, "isotropic_a_MHz": {"HSE06": 6.97, "DD-PBE0": 6.57, "r²SCAN": 7.01, "PBEsol": 6.18}, "axial_b_MHz": {"HSE06": 0.4, "DD-PBE0": 0.37, "r²SCAN": 0.42, "PBEsol": 0.22}, "principal_values_in_HSE06_MHz": [7.77, 6.83, 6.32], "axis_of_b_in_HSE06": "0.30 -0.61 0.73", "quadrupole_coupling_eQVzz/h_MHz": {"HSE06": -43.2, "DD-PBE0": -42.7, "r²SCAN": -41.0, "PBEsol": -38.9}, "η_in_HSE06": 0.39}, {"nucleus": "⁹¹Zr", "count": 1, "place_Å": "-0.81 -0.17 5.57", "from_the_nearest_atom_with_the_most_spin_Å": 4.78, "neighbours": "7 O at 2.04 to 2.30 Å", "spin_on_each_atom": {"HSE06": 0.001, "DD-PBE0": 0.001, "r²SCAN": 0.0, "PBEsol": 0.0}, "isotropic_a_MHz": {"HSE06": -0.56, "DD-PBE0": -0.57, "r²SCAN": -0.6, "PBEsol": 0.0}, "axial_b_MHz": {"HSE06": -0.55, "DD-PBE0": -0.6, "r²SCAN": -0.69, "PBEsol": -0.66}, "principal_values_in_HSE06_MHz": [-1.66, -0.03, 0.02], "axis_of_b_in_HSE06": "0.46 0.36 0.81", "quadrupole_coupling_eQVzz/h_MHz": {"HSE06": -28.2, "DD-PBE0": -28.1, "r²SCAN": -27.7, "PBEsol": -27.6}, "η_in_HSE06": 0.48}], "agreement_between_methods": {"about": "Each is against HSE06. The overlap is 1 − Σ|s − s′|/Σ(|s| + |s′|) over all atoms, and is 1 where their spins are the same. The counts and the mean are over the shells above that have a principal value of 5 MHz or more in HSE06, and the mean is of the changes' sizes, in the principal value whose axis lies nearest to that of HSE06's largest. DD-PBE0 has nearly HSE06's share of exact exchange in this host, so their agreement is little test.", "DD-PBE0": {"overlap_of_the_atoms'_spins": 0.97, "shells_with_the_same_sign_of_a": "7 of 7", "same_strongest_shell": true, "mean_change_in_the_largest_principal_value_percent": 5}, "r²SCAN": {"overlap_of_the_atoms'_spins": 0.88, "shells_with_the_same_sign_of_a": "7 of 7", "same_strongest_shell": true, "mean_change_in_the_largest_principal_value_percent": 15}, "PBEsol": {"overlap_of_the_atoms'_spins": 0.71, "shells_with_the_same_sign_of_a": "7 of 7", "same_strongest_shell": true, "mean_change_in_the_largest_principal_value_percent": 26}}, "host_crystal": {"space_group": "P2_1/c", "primitive_cell_Å": ["5.1534 0.0000 -0.0098", "0.0000 5.2249 0.0000", "-0.8617 0.0000 5.2606"], "supercell_matrix": [[-1, -2, -1], [1, -2, 1], [-2, 1, 1]], "nearest_image_Å": 12.5}, "run_times": ["a rough start in PBEsol or PBEsol+U, an HSE06 relaxation, and the couplings in HSE06 and then in the three other methods, in VASP (144 atoms): 9,487 s on 16 vCPUs (AMD EPYC)."]}